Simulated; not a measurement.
{"formula": "RhGa2Al", "space_group": "Cmcm", "property": "Bader charges", "method": {"name": "r²SCAN, with Bader's analysis of the density", "program": "our DFT code", "known_error": "In our tests on over 100 crystals, our DFT code's and VASP's mean charges of an element differed by 0.01 e in the median, and by about 0.3 e at most, in perchlorates, where our DFT code's match a calculation with all the electrons."}, "notes": ["A Bader charge is not an oxidation state: in a salt it's usually smaller, and in an alloy it also counts how the atoms share the space.", "Our own script averages the atoms' charges, and gives any maximum of the density on a bond between two like atoms of a non-metal or metalloid to those atoms.", "Electrons between the atoms, as in an electride, count as an atom's unless the density has a maximum there."], "values": {"mean_charges_e": {"Rh": -1.81, "Ga": 0.11, "Al": 1.59}, "mean_basin_volumes_Å3": {"Rh": 21.9, "Ga": 14.9, "Al": 8.7}}, "structure": {"cell": {"a": 3.128, "b": 9.219, "c": 8.386}, "sites": [["Rh", "4c", 0, 0.2371, 0.25], ["Ga", "8f", 0, 0.3655, 0.5345], ["Al", "4c", 0, 0.9572, 0.25]], "relaxed_in": "r²SCAN", "starting_structure": "a calculated one from the Alexandria database"}, "ground_state": {"method": "r²SCAN", "program": "our DFT code", "energy_above_hull_meV_per_atom": 69, "magnetic_order": "none"}, "run_times": {"this_property": ["Our DFT code, r²SCAN single point with Bader charges (8 atoms, 800 k-points): 39 s on 4 vCPUs (AMD EPYC)."]}}